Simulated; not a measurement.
{"step": "Ru(cymene)(chd)* → Ru(cyclo[C(CH(CH3)2)CHCHC(CH2)CHCH])(chd)* + H*", "abbreviations": {"cymene": "p-cymene, C10H14", "chd": "1,3-cyclohexadiene, C6H8"}, "face": "Ru(0001)", "about": "Part of a network of reactions for the thermal atomic layer deposition of Ru on itself. The slab was cut from the crystal at rev-vdW-DF2's lattice (a = 2.711, c = 4.276 Å), and is 6.4 Å thick, with its lowest 50% of atoms held. In rev-vdW-DF2's tests of this slab with Cl, CO and an adatom, a finer k-mesh than the energies' moved an energy of adsorption by up to 0.01 eV (0.5%), a wider cell (where the site was the same) by 0.01 eV (0.6%), and more held layers by 0.07 eV (3.3%), where the percentages are of those energies' mean size.", "method": "Plane-wave PAW DFT in our DFT code. rev-vdW-DF2 made the structures and vibrations, from starts that learned potentials proposed, and r²SCAN+rVV10, optB88-vdW and RPBE are single points on those structures. optB88-vdW is close kin to rev-vdW-DF2, so their agreement shows little, and RPBE has no dispersion, so it binds large fragments too weakly. A star marks what is adsorbed. Each fragment is alone in its cell on a clean face, where a film that grows is crowded and rough. Energies are electronic, with no zero-point energy unless they say so. The slab is Ru100, with its lowest 50 atoms held, in a cell of 1.59 nm² by 27.5 Å, with a dipole correction. Its k-mesh is 2×2 shifted for structures and 3×3 shifted for energies, which are extrapolated from a Gaussian smearing of 0.2 eV. Each energy had a search for lower electronic states. rev-vdW-DF2's also tested for a magnet, and the other methods have spin only where it found one. Wavenumbers are with the slab held still, so by the reduced mass the stretch of a bond to one of its atoms is too low, by up to about half where that atom is much the lighter. Reactants and products are each at their lowest found, and apart, from runs that aren't among those timed here. For a metal complex that any cycle doses, a whole silane, H2, O2, O3 and N2O, that is only among the forms in which it lands from the gas. Free molecules and solids were relaxed in rev-vdW-DF2 too, in cells and meshes of their own, and each method has one cutoff for them and the slab. Atoms count as bonded within 1.22 times the sum of their covalent radii plus 0.1 Å, and hollows of different stacking aren't told apart.", "search": "The learned potential PET-MAD began 18 scans and 40 guesses with the bonds half made, and refined the lowest, which it also tried at 24 other places. Another learned potential climbed from 32 copies of the lowest tops. DFT tried 3 of the lowest paths, and a lower one may exist. Moves between sites and conformers are taken to be faster than the step. One calculator jumped between all these structures, which is the likely cause of any warning on its trajectory's energy.", "known_errors": ["Against 15 barriers of small molecules on Ru, Rh, Ir and NiAl, derived from measurements (three are those of functionals that match molecular beams, one of them RPBE), the mean absolute error was 0.41 eV (46% of the mean size) in rev-vdW-DF2, 0.50 (55%) in r²SCAN+rVV10, 0.35 (39%) in optB88-vdW and 0.16 (18%) in RPBE. On average rev-vdW-DF2 put the 7 from the gas 0.56 eV (77%) too low, the 5 splittings on the surface 0.29 eV (31%) too low and the 3 recombinations 0.28 eV (22%) too high. In rev-vdW-DF2, 29 differences between them of over 0.2 eV (0.87 on average) were 58% off, and 86% had the right sign. So rev-vdW-DF2 missed our pass mark (0.2 eV and 25%, with differences under 50% off and 85% right in sign). RPBE met it. Trends between faces are barely tested. No measured case had a halogen, a precursor or a large ligand, or was on Mo or a silicide.", "In all 26 whole reactions that were checked against tabulated enthalpies (of metal halides, carbonyls and RuO₄), all four methods put the way from the gaseous precursor to the film too far uphill, by a mean 1.6 to 1.9 eV a molecule (47% to 57% of the mean size). Their spread doesn't show this error, and how it's shared among the steps is unknown.", "A random 162 steps were searched again on PET-MAD alone, about three times as hard and from another seed. In rev-vdW-DF2 its top was over 0.1 eV lower (about 14% of a typical barrier) in 24, and that much higher in 11. Only 10 of the lower ones were converged saddles that lead to the products, and those were at most 0.5 eV lower.", "As a test of the program alone, VASP made r²SCAN+rVV10 single points on the same structures for 1099 steps of smaller fragments without spin. Its barriers differed from our DFT code's by a mean 0.004 eV (0.6% of their mean size), and by at most 0.03."], "outcome": "The top is a saddle that was converged on DFT's forces, with a negative curvature along its mode. DFT relaxations from its two sides gave the structures before and after it. Those could stop at 0.05 eV/Å, so either may be a shelf and no true minimum.", "top_above_the_reactants_eV": {"rev-vdW-DF2": 0.35, "r²SCAN+rVV10": 0.37, "optB88-vdW": 0.42, "RPBE": 0.42, "range": "0.07 eV, 18% of their mean size (0.07 eV without RPBE)"}, "top_above_the_free_molecule_eV": {"rev-vdW-DF2": -1.49, "r²SCAN+rVV10": -1.97, "optB88-vdW": -1.34, "RPBE": 1.45, "range": "3.42 eV, 219% of their mean size (0.63 eV without RPBE)", "signs": "differ, but only by RPBE's"}, "reaction_energy_eV": {"rev-vdW-DF2": -2.82, "r²SCAN+rVV10": -3.14, "optB88-vdW": -2.61, "RPBE": -1.75, "range": "1.39 eV, 54% of their mean size (0.53 eV without RPBE)", "signs": "agree"}, "rates": {"about": "By transition-state theory, at kT/h over the highest in free energy of the top and the two sides, with no tunnelling, diffusion or count of equivalent paths. Where two fragments meet, a constant is per site, and is to be multiplied by both coverages. The adsorbate's atoms vibrate harmonically on a rigid slab, with imaginary modes and those under 50 cm⁻¹ raised to that, which understates the entropy of what is loosely bound.", "°C": [200, 300, 400], "forward": {"rev-vdW-DF2_zero_point_change_to_the_top_eV": -0.12, "rev-vdW-DF2_prefactor_over_the_top_at_300_°C_per_s": "8.7e+12", "log10_rate_constant_per_s": {"rev-vdW-DF2": [10.5, 11.0, 11.3], "r²SCAN+rVV10": [10.3, 10.8, 11.2], "optB88-vdW": [9.7, 10.3, 10.7], "RPBE": [9.8, 10.4, 10.8], "range": [0.8, 0.7, 0.6], "range_without_RPBE": [0.8, 0.7, 0.6]}}, "backward": {"rev-vdW-DF2_zero_point_change_to_the_top_eV": 0.08, "rev-vdW-DF2_prefactor_over_the_top_at_300_°C_per_s": "1.3e+14", "log10_rate_constant_per_s": {"rev-vdW-DF2": [-20.6, -14.5, -10.2], "r²SCAN+rVV10": [-24.2, -17.5, -12.7], "optB88-vdW": [-19.2, -13.3, -9.2], "RPBE": [-9.9, -5.7, -2.7], "range": [14.3, 11.8, 10.0], "range_without_RPBE": [5.0, 4.2, 3.5]}}, "from_the_gas": {"about": "Of an ideal gas that is trapped at every collision, and then either leaves or takes this step, on 15 sites a nm².", "collisions_per_site_and_s_at_10_Pa": [4500.0, 4100.0, 3800.0], "log10_chance_per_collision": {"rev-vdW-DF2": [0.0, 0.0, 0.0], "r²SCAN+rVV10": [0.0, 0.0, 0.0], "optB88-vdW": [0.0, 0.0, 0.0], "RPBE": [-19.4, -16.9, -15.1], "range": [19.4, 16.9, 15.1], "range_without_RPBE": [0.0, 0.0, 0.0]}}}, "in_rev-vdW-DF2": {"apart": {"Ru(cymene)(chd)*": "C to 1 Ru (×3); H to 1 Ru", "Ru(cyclo[C(CH(CH3)2)CHCHC(CH2)CHCH])(chd)*": "Ru to 4 Ru; C to 1 Ru (×7); H to 1 Ru; C to 2 Ru", "H*": "H to 3 Ru"}, "along_the_path": {"before": {"eV_against_the_top_on_the_structures_mesh": -0.18, "parting_C2–H5_Å": 1.14, "bonded": "H to 1 Ru (×2); C to 1 Ru (×4)"}, "top": {"eV_against_the_top_on_the_structures_mesh": 0.0, "parting_C2–H5_Å": 1.42, "bonded": "C to 1 Ru (×5); H to 1 Ru"}, "after": {"eV_against_the_top_on_the_structures_mesh": -0.68, "parting_C2–H5_Å": 2.38, "bonded": "C to 1 Ru (×5); H to 3 Ru"}}, "at_the_top": {"bonds_to_the_slab_Å": {"C2–Ru(s)": [2.32], "H5–Ru(s)": [1.7], "C7–Ru(s)": [2.27], "C11–Ru(s)": [2.38], "C22–Ru(s)": [2.53], "C24–Ru(s)": [2.23]}, "own_bonds_Å": {"Ru1–C6": 2.29, "C2–C6": 1.48, "Ru1–C7": 2.27, "C6–C7": 1.47, "Ru1–C9": 2.23, "C7–C9": 1.45, "Ru1–C11": 2.32, "C9–C11": 1.46, "C11–C12": 1.54, "C12–C14": 1.53, "C12–C18": 1.53, "Ru1–C22": 2.27, "C11–C22": 1.46, "Ru1–C24": 2.29, "C6–C24": 1.47, "C22–C24": 1.48, "Ru1–C26": 2.14, "Ru1–C28": 2.13, "C26–C28": 1.43, "Ru1–C30": 2.15, "C28–C30": 1.44, "C30–C32": 1.52, "C32–C35": 1.54, "Ru1–C38": 2.16, "C26–C38": 1.43, "C35–C38": 1.52}, "bader_charge_e": -0.18, "bader_charges_e": {"Ru1": 0.63, "C2": -0.1, "C6": -0.1, "C7": -0.19, "C9": -0.12, "C11": -0.12, "C12": 0.07, "C14": 0.02, "C18": 0.02, "C22": -0.17, "C24": -0.19, "C26": -0.1, "C28": -0.11, "C30": -0.1, "C32": 0.06, "C35": 0.06, "C38": -0.11}, "work_function_eV": {"clean": 5.29, "with_it": 4.03}, "d_band_centre_of_the_bonded_atoms_when_clean_eV": -1.46, "largest_move_of_a_slab_atom_Å": 0.08, "wavenumbers_cm-1": "815i 30 41 52 59 72 89 95 100 121 135 136 158 177 181 212 223 259 269 300 306 335 347 373 386 403 421 427 442 453 475 514 540 556 576 587 612 648 719 759 781 785 812 827 832 841 843 847 861 863 875 889 917 928 946 982 985 995 1003 1006 1051 1057 1090 1093 1098 1112 1119 1124 1152 1162 1171 1182 1219 1225 1239 1242 1271 1284 1298 1311 1342 1347 1361 1377 1383 1390 1404 1411 1416 1421 1434 1437 1439 1450 1458 1792 2493 2897 2904 2910 2941 2946 2964 2966 2980 3003 3015 3017 3021 3023 3032 3039 3048 3056 3061 3064 3078", "structure_Å": "Ru1 0.00 0.00 4.05; C2 0.30 -2.81 2.38; H3 1.25 -3.05 2.89; H4 -0.55 -3.25 2.93; H5 0.48 -3.91 1.49; C6 0.14 -1.36 2.20; C7 -1.20 -0.76 2.28; H8 -2.04 -1.41 2.53; C9 -1.37 0.68 2.42; H10 -2.39 1.04 2.59; C11 -0.26 1.62 2.40; C12 -0.48 3.07 2.87; H13 -0.67 3.71 1.95; C14 0.76 3.69 3.50; H15 0.55 4.74 3.78; H16 1.62 3.71 2.81; H17 1.06 3.15 4.41; C18 -1.73 3.26 3.73; H19 -1.71 2.62 4.62; H20 -2.65 3.05 3.16; H21 -1.79 4.31 4.05; C22 1.07 1.01 2.32; H23 1.95 1.62 2.53; C24 1.29 -0.45 2.21; H25 2.26 -0.83 2.53; C26 -0.03 0.84 6.02; H27 -0.35 1.87 6.20; C28 -0.98 -0.23 5.92; H29 -2.05 -0.06 6.04; C30 -0.40 -1.49 5.54; H31 -1.10 -2.28 5.27; C32 0.90 -1.96 6.17; H33 0.70 -2.34 7.19; H34 1.29 -2.81 5.59; C35 1.93 -0.81 6.20; H36 2.81 -1.06 5.58; H37 2.32 -0.66 7.23; C38 1.32 0.48 5.69; H39 2.03 1.30 5.56; Ru(s) 0.16 -3.02 0.08; Ru(s) -1.26 -0.65 0.02; Ru(s) 0.16 1.71 0.06; Ru(s) 1.53 -0.64 0.00"}}, "notes": ["Ru(cymene)(chd)* is taken as it lands from the gas, with no full bond from its Ru to the slab. A form with one may be much lower, and may be the one in which it lands on another face.", "Whatever has over nine atoms other than H is in a wider cell than the rest. Each energy is taken against its own cell's clean slab.", "In RPBE the reactant lies above the free molecule at this structure, so that method's rates here mean little."], "doubts": ["Some of these results are doubtful; see the notes after them."], "notes_on_the_results": {"doubts": ["Ru(cyclo[C(CH(CH3)2)CHCHC(CH2)CHCH])(chd)* has a ring that lies on the slab, and holds its Ru by only one carbon, so it's well on the way to splitting."]}, "run_times": ["a search for a fragment's poses with the learned potential PET-MAD (139 atoms): 688 s on 16 vCPUs (AMD EPYC).", "a search for a step's saddles with the learned potential PET-MAD (139 atoms): 1,755 s on 16 vCPUs (AMD EPYC).", "rev-vdW-DF2 search for a saddle and its ends in our DFT code, with the learned potential PET-MAD choosing the steps (139 atoms): 2,942 s on 16 vCPUs (AMD EPYC).", "rev-vdW-DF2 relaxation of a slab in our DFT code (100 atoms): 82 s on 16 vCPUs (AMD EPYC).", "rev-vdW-DF2 single point on a slab in our DFT code, with a search for lower electronic states, 3 runs (100 to 139 atoms): 43 to 1,614 s each on 16 vCPUs (AMD EPYC).", "r²SCAN+rVV10 single point on a slab in our DFT code, with a search for lower electronic states, 2 runs (100 to 139 atoms): 330 to 582 s each on 16 vCPUs (AMD EPYC).", "optB88-vdW single point on a slab in our DFT code, with a search for lower electronic states, 2 runs (100 to 139 atoms): 94 to 183 s each on 16 vCPUs (AMD EPYC).", "RPBE single point on a slab in our DFT code, with a search for lower electronic states, 2 runs (100 to 139 atoms): 73 to 158 s each on 16 vCPUs (AMD EPYC).", "searches for saddles and their ends with a learned potential, and not DFT (139 atoms): 28 s on one shared H100.", "rev-vdW-DF2 force constants of an adsorbate by finite differences in our DFT code, 7 runs (139 atoms): 1,547 to 2,242 s each on 16 vCPUs (AMD EPYC)."]}